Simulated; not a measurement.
{"material": "amorphous Al₀.₈B₀.₂O₁.₅ on AlGaAs₂", "family": "amorphous insulators on silicon, germanium and other cubic channels", "design": {"channel": "AlGaAs2", "host": "Al", "guest": "B", "share": 0.2, "nitrogen": 0}, "what": "one cell of amorphous Al₀.₈B₀.₂O₁.₅", "formula": "Al40B10O75", "method": "Quenched from the melt with the learned potential PET-MAD, which also gave the vibrations, and relaxed with its cell in r²SCAN (our DFT code). The gap with vibrations is from one snapshot, so its difference from the gap at rest is noisy. A gap is at Γ. It passes over one filled level for every 20 anions, and up to as many empty ones that are spread over fewer than ten atoms. Our DFT code is version 0.2.0, and VASP is version 6.6.1, in our patched build r10. PET-MAD gives forces in two ways, as the gradient of its energy and by a quicker direct prediction, which needn't agree with it. This cell was quenched with the gradient, and the glasses in the method's own check against measurements with the direct forces. The optical permittivity is from r²SCAN in VASP.", "check_against_measurements": {"summary": "This method failed its check, against internal photoemission from one group on 12 channels and photoemission from seven groups on silicon. Between channels, a change in the insulator's conduction edge over the channel's valence edge was 0.68 eV off (root mean square), where 0.5 was allowed and predicting no change gives 0.70. A change of insulator was 0.69 eV off for electrons, against 0.64, and 0.87 for holes, against 0.92. Without silica, both were about twice as far off as predicting no change. Against internal photoemission, the conduction edges of insulators other than silica lay 0.5 eV too low on silicon, on average, and 0.5 eV too high on germanium. Barriers for holes were 0.7 eV too high on average, and Al₂O₃'s and HfO₂'s on silicon 0.9 to 2.3 eV too high. Nine of the alloy channels weren't compared, SiGe among them. The channel's gap, which the barrier for electrons subtracts, is unchecked, as are the density, the permittivity and the bonds.", "properties": {}}, "caveats": ["By our own rule, a cell is partly crystallised if its cations' strongest Bragg peak is over half a perfect crystal's. Glassy ones have 0.15 to 0.4 of it, and some lie between.", "The hybrid's gaps of these glasses can miss those of real films by about 2 eV either way. Silica's is 9.9 eV against a measured 8.9 (Afanas'ev and Stesmans, 2000)."], "quench_ps": 13.8, "partly_crystallised": false, "density_g_cm3": 2.688, "optical_permittivity_zz": 2.526, "gap_ev": {"r2scan": 4.477, "hse06": 5.579, "dielectric_dependent_pbe0": 7.792, "dielectric_dependent_pbe0_with_vibrations": 7.41}, "cations": {"Al": {"anions_around": 4.4, "median_bond_angstrom": 1.796}, "B": {"anions_around": 3.1, "median_bond_angstrom": 1.398}}, "largest_force_left_ev_angstrom": 0.055, "structure_from_learned_potential": {"lattice_angstrom": [[11.414, 0.0, 0.0], [0.0, 11.414, 0.0], [0.0, 0.0, 11.414]], "sites_fractional": [["B", 0.2114, 0.8414, 0.1631], ["O", 0.9703, 0.2968, 0.3905], ["O", 0.3543, 0.1065, 0.1212], ["O", 0.5385, 0.1185, 0.4815], ["O", 0.242, 0.6136, 0.6642], ["O", 0.3446, 0.8569, 0.177], ["O", 0.5748, 0.3128, 0.5514], ["Al", 0.6084, 0.9898, 0.5114], ["O", 0.0823, 0.6534, 0.4382], ["O", 0.6439, 0.5034, 0.0442], ["O", 0.0205, 0.2533, 0.81], ["O", 0.9549, 0.9451, 0.3478], ["O", 0.257, 0.581, 0.2908], ["O", 0.2031, 0.2841, 0.4252], ["Al", 0.3528, 0.9337, 0.8065], ["O", 0.6795, 0.7562, 0.6347], ["Al", 0.1428, 0.628, 0.9727], ["Al", 0.5578, 0.2575, 0.2349], ["B", 0.7428, 0.5315, 0.1068], ["B", 0.5561, 0.7642, 0.6097], ["O", 0.8496, 0.8709, 0.7871], ["Al", 0.9842, 0.7062, 0.5309], ["Al", 0.1988, 0.4714, 0.1974], ["Al", 0.591, 0.928, 0.9236], ["Al", 0.1996, 0.7065, 0.3654], ["B", 0.3423, 0.4763, 0.0593], ["Al", 0.6369, 0.6788, 0.996], ["O", 0.1135, 0.3557, 0.2088], ["O", 0.1414, 0.7389, 0.8625], ["Al", 0.4705, 0.154, 0.026], ["Al", 0.6676, 0.9913, 0.2535], ["Al", 0.8348, 0.9409, 0.9347], ["O", 0.492, 0.8758, 0.826], ["O", 0.4396, 0.2097, 0.891], ["B", 0.4527, 0.1523, 0.7869], ["B", 0.8678, 0.2697, 0.435], ["Al", 0.4471, 0.9876, 0.175], ["O", 0.8622, 0.6093, 0.5498], ["O", 0.2849, 0.8552, 0.6878], ["O", 0.1531, 0.9575, 0.1249], ["Al", 0.876, 0.1217, 0.1166], ["O", 0.9926, 0.6136, 0.0249], ["Al", 0.9771, 0.9153, 0.7091], ["O", 0.3792, 0.0723, 0.7459], ["B", 0.592, 0.6289, 0.3735], ["O", 0.1664, 0.1006, 0.333], ["Al", 0.9143, 0.728, 0.0991], ["O", 0.513, 0.8714, 0.5623], ["O", 0.5441, 0.2782, 0.082], ["O", 0.9532, 0.0056, 0.5939], ["Al", 0.0845, 0.2414, 0.3044], ["Al", 0.0408, 0.1222, 0.8909], ["O", 0.7182, 0.0122, 0.6139], ["Al", 0.9425, 0.5441, 0.8929], ["Al", 0.4709, 0.7582, 0.2008], ["O", 0.3582, 0.4331, 0.1735], ["O", 0.0866, 0.5047, 0.8561], ["O", 0.7721, 0.0108, 0.1454], ["O", 0.1616, 0.8287, 0.2782], ["Al", 0.0764, 0.9985, 0.2622], ["O", 0.4137, 0.4649, 0.9707], ["O", 0.8013, 0.4622, 0.1811], ["Al", 0.8444, 0.0213, 0.4901], ["Al", 0.7201, 0.5096, 0.8156], ["O", 0.9989, 0.1257, 0.2068], ["O", 0.7689, 0.2325, 0.731], ["O", 0.218, 0.3633, 0.6687], ["O", 0.8208, 0.2645, 0.1184], ["Al", 0.6984, 0.0948, 0.7386], ["Al", 0.2656, 0.1395, 0.4452], ["O", 0.9568, 0.4073, 0.6736], ["O", 0.9491, 0.8492, 0.0072], ["O", 0.5226, 0.008, 0.0335], ["O", 0.6094, 0.3921, 0.8386], ["O", 0.0431, 0.7824, 0.6509], ["Al", 0.2795, 0.3608, 0.5342], ["O", 0.3144, 0.7443, 0.4675], ["O", 0.3786, 0.235, 0.5313], ["Al", 0.8472, 0.4619, 0.5829], ["O", 0.7963, 0.3692, 0.4717], ["Al", 0.3488, 0.8771, 0.5451], ["O", 0.8737, 0.7965, 0.4548], ["O", 0.8415, 0.4244, 0.8865], ["Al", 0.2355, 0.058, 0.0368], ["O", 0.7139, 0.967, 0.3993], ["O", 0.2302, 0.5269, 0.0516], ["O", 0.6406, 0.6392, 0.8468], ["B", 0.7795, 0.3419, 0.1922], ["O", 0.6985, 0.3104, 0.2798], ["Al", 0.1127, 0.8672, 0.9538], ["O", 0.5593, 0.1765, 0.7271], ["O", 0.7727, 0.6482, 0.0842], ["Al", 0.3994, 0.4913, 0.3211], ["O", 0.3578, 0.4877, 0.4787], ["O", 0.7057, 0.8215, 0.9469], ["Al", 0.0989, 0.3886, 0.7503], ["O", 0.4885, 0.6705, 0.6133], ["O", 0.8483, 0.6271, 0.8045], ["O", 0.512, 0.7112, 0.0674], ["O", 0.5, 0.3628, 0.334], ["O", 0.5493, 0.1034, 0.2425], ["O", 0.6358, 0.5335, 0.4279], ["O", 0.4912, 0.6268, 0.3018], ["O", 0.7211, 0.4543, 0.6704], ["Al", 0.6355, 0.3209, 0.7008], ["Al", 0.752, 0.7072, 0.5004], ["O", 0.7013, 0.027, 0.8741], ["Al", 0.1808, 0.7388, 0.7144], ["Al", 0.5476, 0.3956, 0.977], ["O", 0.2613, 0.9428, 0.9324], ["Al", 0.8846, 0.3156, 0.7829], ["O", 0.9084, 0.7634, 0.2474], ["O", 0.1541, 0.1636, 0.9774], ["O", 0.551, 0.8857, 0.2379], ["B", 0.9134, 0.8338, 0.3407], ["O", 0.3168, 0.0033, 0.4782], ["O", 0.0575, 0.9736, 0.8314], ["B", 0.4965, 0.2176, 0.525], ["Al", 0.75, 0.7486, 0.792], ["Al", 0.6431, 0.3806, 0.4203], ["O", 0.9081, 0.0831, 0.9665], ["O", 0.1721, 0.7611, 0.0722], ["Al", 0.3512, 0.6204, 0.5632], ["O", 0.6476, 0.7306, 0.3927], ["O", 0.8194, 0.1651, 0.4503]]}, "structure_after_r2scan": {"lattice_angstrom": [[11.369, -0.132, -0.05], [-0.132, 11.194, -0.206], [-0.05, -0.206, 11.595]], "sites_fractional": [["B", 0.2128, 0.842, 0.1609], ["O", 0.9568, 0.3137, 0.3567], ["O", 0.3589, 0.1102, 0.1201], ["O", 0.5279, 0.1042, 0.4799], ["O", 0.2272, 0.6072, 0.6552], ["O", 0.3458, 0.8582, 0.1765], ["O", 0.5782, 0.3077, 0.5412], ["Al", 0.6099, 0.9806, 0.5039], ["O", 0.0772, 0.6598, 0.4305], ["O", 0.6475, 0.4966, 0.0249], ["O", 0.0254, 0.2486, 0.8073], ["O", 0.9599, 0.9428, 0.3569], ["O", 0.2596, 0.5891, 0.2874], ["O", 0.1711, 0.272, 0.4524], ["Al", 0.3501, 0.9319, 0.8153], ["O", 0.6741, 0.7519, 0.6379], ["Al", 0.1436, 0.6239, 0.9732], ["Al", 0.5614, 0.266, 0.234], ["B", 0.7388, 0.5311, 0.0975], ["B", 0.5505, 0.7627, 0.613], ["O", 0.8481, 0.8698, 0.7881], ["Al", 0.982, 0.7107, 0.5269], ["Al", 0.2044, 0.4739, 0.1932], ["Al", 0.5921, 0.9291, 0.9214], ["Al", 0.1979, 0.7129, 0.3645], ["B", 0.3462, 0.4752, 0.056], ["Al", 0.6327, 0.6755, 0.9903], ["O", 0.1408, 0.3452, 0.2188], ["O", 0.1391, 0.7344, 0.8645], ["Al", 0.4755, 0.1545, 0.0286], ["Al", 0.6717, 0.9974, 0.2516], ["Al", 0.8352, 0.9397, 0.935], ["O", 0.4889, 0.8732, 0.8274], ["O", 0.4613, 0.2197, 0.8966], ["B", 0.4586, 0.1556, 0.7914], ["B", 0.8736, 0.2808, 0.4281], ["Al", 0.4504, 0.9903, 0.1729], ["O", 0.8636, 0.6135, 0.5616], ["O", 0.2823, 0.8492, 0.6976], ["O", 0.152, 0.9565, 0.1234], ["Al", 0.8802, 0.1234, 0.1186], ["O", 0.992, 0.6093, 0.0257], ["Al", 0.9767, 0.914, 0.7129], ["O", 0.3746, 0.0758, 0.7649], ["B", 0.5894, 0.6463, 0.3786], ["O", 0.1793, 0.0993, 0.3231], ["Al", 0.9124, 0.7276, 0.0962], ["O", 0.5082, 0.8731, 0.5709], ["O", 0.5497, 0.2829, 0.0852], ["O", 0.9535, 0.9995, 0.5989], ["Al", 0.0838, 0.239, 0.3073], ["Al", 0.0432, 0.1238, 0.8946], ["O", 0.7193, 0.0083, 0.6072], ["Al", 0.9431, 0.54, 0.8922], ["Al", 0.4704, 0.7574, 0.1978], ["O", 0.3653, 0.44, 0.1697], ["O", 0.0886, 0.5012, 0.858], ["O", 0.7729, 0.0117, 0.1429], ["O", 0.1627, 0.8329, 0.2753], ["Al", 0.0788, 0.9919, 0.2638], ["O", 0.4127, 0.4574, 0.9664], ["O", 0.7916, 0.47, 0.1798], ["Al", 0.8492, 0.0242, 0.4941], ["Al", 0.7187, 0.5045, 0.818], ["O", 0.0001, 0.1195, 0.2123], ["O", 0.7699, 0.2271, 0.7226], ["O", 0.2314, 0.3594, 0.6764], ["O", 0.8278, 0.2683, 0.1231], ["Al", 0.6964, 0.0884, 0.7341], ["Al", 0.2516, 0.1351, 0.453], ["O", 0.9638, 0.4028, 0.6733], ["O", 0.9489, 0.848, 0.0059], ["O", 0.5251, 0.0077, 0.0332], ["O", 0.6067, 0.3868, 0.827], ["O", 0.0407, 0.7803, 0.6533], ["Al", 0.272, 0.3594, 0.5356], ["O", 0.3097, 0.7475, 0.4718], ["O", 0.3764, 0.2386, 0.5076], ["Al", 0.8534, 0.4641, 0.5912], ["O", 0.8004, 0.3781, 0.4722], ["Al", 0.343, 0.8798, 0.5592], ["O", 0.8666, 0.7866, 0.4472], ["O", 0.8426, 0.4165, 0.8807], ["Al", 0.2334, 0.0625, 0.0431], ["O", 0.7196, 0.9797, 0.3942], ["O", 0.232, 0.5233, 0.0497], ["O", 0.636, 0.6362, 0.8418], ["B", 0.783, 0.3469, 0.1956], ["O", 0.7044, 0.3136, 0.284], ["Al", 0.1112, 0.8659, 0.9565], ["O", 0.5574, 0.1712, 0.7208], ["O", 0.7687, 0.6509, 0.0784], ["Al", 0.3988, 0.4956, 0.3195], ["O", 0.347, 0.4863, 0.4716], ["O", 0.7039, 0.8231, 0.9463], ["Al", 0.1067, 0.3844, 0.7504], ["O", 0.4795, 0.667, 0.6131], ["O", 0.8465, 0.6245, 0.812], ["O", 0.5105, 0.7004, 0.0688], ["O", 0.507, 0.3765, 0.3329], ["O", 0.553, 0.1092, 0.2421], ["O", 0.6499, 0.5544, 0.4302], ["O", 0.4933, 0.6322, 0.3038], ["O", 0.7246, 0.4526, 0.6704], ["Al", 0.6383, 0.3158, 0.691], ["Al", 0.7446, 0.6949, 0.5028], ["O", 0.7005, 0.0291, 0.8696], ["Al", 0.1739, 0.7332, 0.718], ["Al", 0.5423, 0.3792, 0.9619], ["O", 0.2607, 0.9435, 0.939], ["Al", 0.8894, 0.3085, 0.7768], ["O", 0.9074, 0.7655, 0.2423], ["O", 0.1546, 0.1686, 0.9844], ["O", 0.5539, 0.8881, 0.234], ["B", 0.9111, 0.8309, 0.3411], ["O", 0.2871, 0.0035, 0.5079], ["O", 0.0589, 0.9723, 0.8356], ["B", 0.4939, 0.2128, 0.5114], ["Al", 0.7468, 0.7443, 0.7899], ["Al", 0.6488, 0.392, 0.4203], ["O", 0.9101, 0.0848, 0.969], ["O", 0.1736, 0.7576, 0.0715], ["Al", 0.3401, 0.6204, 0.5609], ["O", 0.6349, 0.7532, 0.4102], ["O", 0.848, 0.1735, 0.4666]]}, "run_times": ["r²SCAN and HSE06 on the channel's crystal in our DFT code (8 atoms): 41 s on 16 vCPUs (AMD EPYC).", "melt and quench of the insulator on the channel with PET-MAD, 10 runs (260 atoms): 678 to 2,804 s each on 16 vCPUs (AMD EPYC, Intel Xeon).", "r²SCAN relaxation of the stack in our DFT code, 10 runs (260 atoms): 197 to 382 s each on 16 vCPUs (AMD EPYC, Intel Xeon).", "melt, quench and vibrations of the glass with PET-MAD, on its energy's gradient, 6 runs (125 atoms): 3,114 to 3,451 s each on 4 vCPUs (Intel Xeon).", "r²SCAN relaxation of the glass in our DFT code, 6 runs (125 atoms): 137 to 640 s each on 16 vCPUs (AMD EPYC, Intel Xeon).", "levels of the glass in our DFT code, once with HSE06 and twice with dielectric-dependent PBE0, 6 runs (125 atoms): 153 to 411 s each on 16 vCPUs (AMD EPYC, Intel Xeon)."]}